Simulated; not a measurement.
{"formula": "Sr2RhAs", "space_group": "Amm2", "property": "relaxed structure and formation energy", "method": {"name": "r²SCAN+rVV10", "program": "dft"}, "notes": ["A learned potential took the relaxation's first steps, and DFT finished it. No distortion of lower symmetry was looked for, except any that an order of spins or orbitals brings, so the crystal may be unstable against one.", "The hull is built from a list of measured and predicted phases of these elements, in the same method. Most of those were relaxed by a learned potential and then loosely by DFT, which in a few left the potential's cell as it was.", "In our tests the cohesive energies of 22 transition metals missed by 0.4 eV per atom on average, and a compound carries its elements' errors in proportion.", "The states at the Fermi level are averaged over about 0.1 eV.", "A label such as Sr1 counts that element's sites, in the structure's order.", "The formation energy is relative to fcc Sr (ferromagnetic in r²SCAN+rVV10, unlike the real metal; the moments lower that metal by about 8 meV per Sr atom), fcc Rh and grey As.", "Our list of phases has no other structure of this formula, so none was compared."], "structure": {"cell": {"a": 4.561, "b": 4.62, "c": 10.203}, "sites": [["Sr", "2a", 0, 0, 0], ["Sr", "2b", 0.5, 0, 0.2903], ["Rh", "2a", 0, 0, 0.691], ["As", "2b", 0.5, 0, 0.5976]], "relaxed_in": "r²SCAN+rVV10", "before_relaxation": {"source": "a calculated one from the Alexandria database", "space_group": "Amm2", "cell": {"a": 4.524, "b": 4.668, "c": 10.491}, "sites": [["Sr", "2a", 0, 0, 0], ["Sr", "2b", 0.5, 0, 0.2874], ["Rh", "2a", 0, 0, 0.6935], ["As", "2b", 0.5, 0, 0.5931]]}}, "values": {"formation_energy_eV_per_atom": -0.814, "energy_above_hull_meV_per_atom": 132, "cohesive_energy_eV_per_atom": 4.01, "band_gap_eV": 0.0, "states_at_fermi_level_per_eV_per_atom": 0.32, "unenhanced_sommerfeld_coefficient_mJ_per_K2_per_mol_of_atoms": 0.76, "density_g_per_cm3": 5.45, "volume_Å3_per_atom": 26.87, "magnetic_order": "none", "dimensions_of_bonding": 3, "is_polar": true, "nearest_neighbours_Å": {"Rh–As": 2.47, "Sr–Rh": 3.02, "Sr–As": 3.03}, "neighbours": {"Sr1": "3 Rh (2 at 3.02 and 1 at 3.15 Å), 4 As at 3.40 Å and 6 Sr (2 at 3.74 and 4 at 3.89 Å)", "Sr2": "3 As (2 at 3.03 and 1 at 3.14 Å), 4 Rh at 3.40 Å and 6 Sr (2 at 3.74 and 4 at 3.89 Å)", "Rh": "2 As at 2.47 Å (135° apart) and 3 Sr (2 at 3.02 and 1 at 3.15 Å)", "As": "2 Rh at 2.47 Å (135° apart) and 7 Sr (2 at 3.03, 1 at 3.14 and 4 at 3.40 Å)"}, "lowest_mixture_of_other_formulas": [{"formula": "Sr3As2", "space_group": "Pnma", "share_of_atoms": 0.625, "formation_energy_eV_per_atom": -1.357, "structure_is_by_analogy": true}, {"formula": "SrRh2", "space_group": "Fd-3m", "share_of_atoms": 0.375, "formation_energy_eV_per_atom": -0.263, "structure_is_from": "the Materials Project"}], "energy_above_that_mixture_meV_per_atom": 132}, "notes_on_the_results": {"notes": ["Through its 4 As, Sr1 shares edges with 6 Sr, and corners with 12 Sr (Sr–As–Sr 73 to 146°). Through its 3 As, Sr2 shares edges with 2 Sr, and corners with 14 Sr (Sr–As–Sr 73 to 135°). That count leaves out Rh.", "No lower state came from starting with parallel or opposed spins. The first, coarse run had moments, which died in the relaxation."], "on_the_method": {"known_error": "On compounds with a large volume per atom in our tests, it missed measured formation enthalpies by 0.06 eV per atom and volumes by 1.7% on average. Its competing phases and elements may have used any of our builds. Put on one zero, their energies agreed within 0.13 meV per atom in nine of ten, but about one magnetic run in fifty ended in another state."}}, "run_times": {"relaxation_and_ground_state": ["The learned potential PET-MAD, first guess at the structure, which DFT may not use (4 atoms): 16 s on 4 vCPUs (AMD EPYC).", "r²SCAN+rVV10 single point, 6 runs: from 8 s (4 atoms, 96 k-points, spin-polarised) to 15 s (8 atoms, 144 k-points, spin-polarised, light settings) on 4 vCPUs (AMD EPYC), summing to 67 s.", "r²SCAN+rVV10 single point, 2 runs (8 atoms, 144 k-points, spin-polarised, light settings): 8 to 9 s each on 16 vCPUs (AMD EPYC).", "r²SCAN+rVV10 relaxation, 2 runs (4 atoms): 18 s (420 k-points, spin-polarised, 7 steps) and 31 s (2,000 k-points, 6 steps) on 16 vCPUs (AMD EPYC).", "r²SCAN+rVV10 single point with band energies (4 atoms, 420 k-points, bands at 335 k-points): 9 s on 16 vCPUs (AMD EPYC).", "Together these used 26 vCPU-minutes."]}}